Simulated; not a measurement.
{"formula": "TiMnAl", "space_group": "Amm2", "property": "Bader charges", "method": {"name": "r²SCAN, with Bader's analysis of the density", "program": "our DFT code", "known_error": "In our tests on over 100 crystals, our DFT code's and VASP's mean charges of an element differed by 0.01 e in the median, and by about 0.3 e at most, in perchlorates, where our DFT code's match a calculation with all the electrons."}, "notes": ["Sites are numbered by element in the order of the structure's list, and are given only where an element's atoms differ by 0.05 e or more.", "A range is over the atoms of one site, which the magnetic order or its distortion makes unlike.", "A Bader charge is not an oxidation state: in a salt it's usually smaller, and in an alloy it also counts how the atoms share the space.", "Our own script averages the atoms' charges, and gives any maximum of the density on a bond between two like atoms of a non-metal or metalloid to those atoms.", "Electrons between the atoms, as in an electride, count as an atom's unless the density has a maximum there.", "The remaining notes are on the crystal's structure and ground state.", "r²SCAN can give a metal moments that are too large, or that the real one lacks, and can choose the wrong order.", "r²SCAN's large moments on Mn made several metals' volumes over 5% too large in our tests."], "caution": "The crystal's structure or ground state is in some doubt; see the notes after the results.", "structure": {"cell": {"a": 8.218, "b": 5.045, "c": 8.785}, "sites": [["Ti", "4c", 0.1797, 0, 0], ["Ti", "4c", 0.3098, 0, 0.3364], ["Mn", "2a", 0, 0, 0.4971], ["Mn", "2b", 0.5, 0, 0.8383], ["Mn", "4d", 0, 0.2356, 0.2546], ["Al", "4c", 0.2435, 0, 0.6739], ["Al", "4e", 0.5, 0.244, 0.0824]], "relaxed_in": "r²SCAN", "starting_structure": "a calculated one from the Materials Project"}, "values": {"mean_charges_e": {"Ti": 1.13, "Mn": -1.09, "Al": -0.04}, "charges_of_unlike_sites_e": {"Mn1": -0.88, "Mn2": -1.67, "Mn3": -0.9, "Al1": 0.14, "Al2": {"from": -0.47, "to": 0.04}}, "mean_basin_volumes_Å3": {"Ti": 12.4, "Mn": 18.2, "Al": 14.9}}, "ground_state": {"method": "r²SCAN", "program": "our DFT code", "energy_above_hull_meV_per_atom": 56, "magnetic_order": "ferrimagnetic", "kind_of_order_is_decided_in_this_method": false}, "notes_on_the_results": {"notes": ["The remaining notes are on the crystal's structure and ground state.", "The magnetic order is undecided, since the lowest states are too close to rank with confidence.", "In its magnetic order, a distortion strains the crystal by up to 1.0% and shifts atoms by up to 0.03 Å, which is averaged out in the structure that is given."]}, "run_times": {"this_property": ["Our DFT code, r²SCAN single point with Bader charges (12 atoms, 480 k-points, spin-polarised): 2.3 min on 16 vCPUs (AMD EPYC)."]}}